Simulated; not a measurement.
{"formula": "RbPuO(AsO4)", "space_group": "C2/c", "property": "magnetic ordering temperature, exchange couplings and magnons", "method": {"name": "r²SCAN+U (U = 1 eV on Pu) fit to collinear orders' energies, with a classical Monte Carlo", "program": "The DFT code and UppASD 6.0.2", "known_error": "Our tests had too few crystals with such spins to give its error."}, "notes": ["These values belong to the calculated collinear order, which may well not be the real one, and another order would have others.", "The couplings are from the energies of collinear orders, with the relaxed crystal held. 16 runs were made, in cells of up to 32 atoms. The k-meshes have 18 to 36 points.", "The Curie–Weiss temperature is much rougher than an ordering temperature, and can have the wrong sign where couplings compete.", "With the same couplings, quantum spins S would have mean-field and Curie–Weiss temperatures (S + 1)/S times as large as these classical ones.", "With a U the couplings and magnons may still be too strong. Classical spins order too low, which can hide that in the temperature.", "The remaining notes are on the crystal's structure and ground state.", "r²SCAN+U can choose the wrong magnetic order, or give one to a crystal that really has none."], "caution": "Some of these results are doubtful; see the notes after them.", "values": {"curie_temperature_K": null}, "structure": {"cell": {"a": 7.514, "b": 10.011, "c": 7.964, "beta": 115.61}, "sites": [["Rb", "4e", 0, 0.3354, 0.25], ["Pu", "4a", 0, 0, 0], ["As", "4e", 0, 0.6888, 0.25], ["O", "4e", 0, 0.0623, 0.25], ["O", "8f", 0.084, 0.2135, 0.625], ["O", "8f", 0.1821, 0.4125, 0.8953]], "relaxed_in": "r²SCAN+U (U = 1 eV on Pu)", "starting_structure": "a calculated one from the Alexandria database"}, "ground_state": {"method": "r²SCAN+U", "program": "dft", "energy_above_hull_meV_per_atom": 31, "magnetic_order": "ferromagnetic", "kind_of_order_is_decided_in_this_method": false}, "notes_on_the_results": {"notes": ["Because of the f moments of Pu, none of the figures below is given as a value.", "They are fitted to E = −Σ J e·e over pairs of unit vectors, so a positive J favours parallel spins. There are 7 couplings, out to 8.0 Å, which take in those of longer bonds. Of the couplings, 2 are too small to tell from none, and taken as none. The fit misses the energies by 0.01 meV per spin, where those energies span 14 meV per spin. The spins are Pu 4.0 μB, by the orders' net moments. Spin–orbit coupling is left out, and the functional describes the f moments of Pu badly, so what follows may be far from the truth.", "The chief couplings in meV, each with the first atom's number of such neighbours: Pu–Pu +6.91 (2 at 3.98 Å), +0.03 (2 at 6.26 Å), +0.07 (4 at 6.49 Å), −0.01 (2 at 6.82 Å), +0.46 (2 at 7.96 Å).", "All of one atom's couplings add up to: Pu +15.0 meV.", "In the model this order is stable against every small turn, so no spiral, canting or other order lies lower.", "In a classical Monte Carlo (UppASD) it orders at 12 K, against 58 K in mean field. Its couplings of over a twentieth of the strongest join the spins only into chains. The Monte Carlo's figure then rests on what little holds the order together, and on the shape of the sample that was simulated, so it isn't given as a value. Whether and where the real crystal orders would also depend on quantum fluctuations and on the anisotropy, which is left out. The Curie–Weiss temperature is +58 K for these classical spins.", "Magnons, by UppASD's linear spin-wave theory without anisotropy: their band is 14 meV wide, and the stiffness D of ħω = Dq² is 4.6 meV Å², the geometric mean of three principal values that run from 0.69 to 70. That is an exchange stiffness A of 0.06 pJ/m.", "The remaining notes are on the crystal's structure and ground state.", "The ground state's moments on plutonium are the spins alone, without the orbital moments that spin–orbit coupling brings. The real moments on plutonium, and their order, may be quite different, or they may vanish.", "The magnetic order is undecided, since the lowest states are too close to rank with confidence."]}, "run_times": {"this_property": ["r²SCAN+U single point, 15 runs (spin-polarised): from 30 s to 98 s (both of those: 32 atoms, 24 k-points) on 16 vCPUs, summing to 15 min.", "r²SCAN+U single point (16 atoms, 36 k-points, spin-polarised): 54 s on 4 vCPUs (Intel Xeon).", "UppASD, classical Heisenberg Monte Carlo temperature scan with the model's ground state and spin waves (2 spins and 12 couplings per cell, supercells of some thousands of spins): 12 s on 16 vCPUs (Intel Xeon).", "Together these used 4.2 vCPU-hours."]}}